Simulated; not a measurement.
{"title": "Br₂ breaking its Br–Br bond, on bare Cu₂O(111)", "sort": "an etchant's dissociation", "process": "chemical etching, by neutral molecules or atoms in a vacuum, with no ions, light or solvent", "equation": "the surface + Br₂(g) → 2 Br (each on 1 Cu), with the surface's Cu78–Cu90 formed, and Cu80–Cu81 and Cu80–Cu90 parted", "notation": "A star marks an atom that is bound to the rest of the solid, a dot a dangling bond, and (g) one molecule or atom in the gas.", "surface": "bare Cu₂O(111).", "molecules": ["Br₂, bromine"], "series": [{"series": "A molecule breaks one of its bonds on a bare surface (the surface: bare Cu₂O(111))", "what_changes": "the etchant", "here": "Br₂"}, {"series": "A molecule breaks one of its bonds on a bare surface (the etchant: Br₂)", "what_changes": "the surface and its site", "here": "bare Cu₂O(111)"}], "method": {"slab": "The slab was cut from the bulk crystal, with 4 trilayers, of which the lowest 2 are held. Its back is bare and relaxed. For this record DFT relaxed all but the 48 held atoms of the slab's 96 (Cu₆₄O₃₂), in a periodic cell of 11.96 by 11.96 Å at 120° (1.24 nm²) that is 25 Å high. The cell's sides and the held atoms' places were set beforehand, with our DFT code, another plane-wave PAW code.", "dft": "Plane-wave PAW DFT in VASP 6.6.1, with a cutoff of 500 eV, the Γ point alone, Gaussian smearing of 0.01 eV and a dipole correction. Each gas is one molecule in a box, at the same cutoff. The PAW datasets are VASP's Br_GW, Cu_GW and O_GW_new, whose projectors are applied in real space on slabs. Structures were converged on r²SCAN+rVV10's own forces, to 0.03 eV/Å unless a doubt says otherwise, by our optimiser, in which a learned potential only chooses the next point. Each energy is then a single point from a fresh start, with its total moment held at a whole number. Where a closed shell on a slab had orbitals that polarise easily, or a narrow gap, a start with opposed moments was tried too, and a triplet if that won, if the gap was narrow or, in r²SCAN+rVV10, if one atom had filled and empty levels close together. A molecule with a small gap was tried at other total moments. Other methods began from r²SCAN+rVV10's moments, and on a slab kept an open shell's total. The lowest state is given, and that search can miss a lower one. The values in HSE06-D3(BJ), rev-vdW-DF2 and RPBE are such single points on r²SCAN+rVV10's structures, and not those methods' own minima or saddles. RPBE has no dispersion term, so can put a state that dispersion binds, as it does a large adsorbed molecule, far too high. Short launches in RPBE start each run, seed its spins, and print the charges of r²SCAN+rVV10's orbitals, which they then hold still. Their energies and forces, of which VASP can warn, aren't used. HSE06's exact exchange is on VASP's coarser grid (PRECFOCK = Fast), which by an estimate puts about 1% of such cases off by 0.02 to 0.05 eV, or over 10% of a small value.", "search": "Paths were searched with the potential PET-MAD (PET-MAD-S 1.6, learned from r²SCAN without spin), with D3(BJ) added. From 2 choices of reacting atoms it relaxed 80 poses with the bonds half made, tried to climb from 16 of them to saddles, and drove the bonds from 10 other starts, and found 10 paths, repeats included. One of the lowest paths was then tried in DFT. A lower path, or another reaction altogether, may exist. Any barrier between the gas and the path's start wasn't searched for in DFT. Beside those counts, a second search from 40 new starts, with another learned potential, offered DFT no further path. The lowest product was sought from poses of the whole gas, and then by 110 relaxations in another learned potential, with the fragments set down at random sites or as in like cases' products. DFT relaxed 4 of the forms that those searches gave. The times that are listed leave out those searches' runs on the potentials.", "zero_point_terms": "They are harmonic, from the vibrations of 9 atoms at and around the reacting bonds, with all the others held. DFT's are from central differences of 0.03 Å, which soften the turning of an X–H, so that a free H₂'s or HF's reads up to about 200i cm⁻¹. "}, "known_errors": ["This sort of step hasn't been checked against measurements. Where 17 saddles from the same search were set against experiments, mostly for small molecules on silicon and metals, r²SCAN+rVV10's energy from the gas was off by 0.38 eV on average (70% of their mean size), and too low in 16. These checks, and any counts of repeated searches, are from calculations in our DFT code, another code. The quickest 26 of 28 steps that were searched afresh in both codes had the same sort of outcome, though in one a search found only a part of the path. Their r²SCAN+rVV10 barriers and other energies differed by a mean 0.018 eV (under 2%), and by at most 0.05 eV but for two reaction energies (0.13 and 0.28 eV), whose searches probably found different products. The other 2 weren't compared.", "In a random 44 steps with a whole barrier, a harder search from another seed moved that by a mean 0.04 eV (3%), and lowered no highest saddle by over 0.05 eV, but in two it found only a barrier 0.3 or 0.5 eV (5 or 48%) higher. Of eight with a partial or stray path, it lowered one by 1.05 eV (75% of those barriers' mean). Of 11 with no barrier, it gave a saddle in one. ", "Energies are electronic ones, extrapolated to no smearing, with no zero-point, thermal or entropy terms and no spin–orbit coupling. They hold for this slab and coverage, and the slab's size wasn't varied for this case."], "doubts": ["Some of these results are doubtful; see the notes after them."], "reacting_bonds": {"mechanism_searched": "One Br–Br bond parts. The halves were drawn towards open atoms of the surface, but are free to end anywhere, or to part further.", "site_and_mechanism": "with Br drawn to Cu and Br to O", "bonds_to_break": ["Br97–Br98"], "pairs_that_the_search_drew_together": ["Cu77–Br97", "O94–Br98"]}, "outcome": "No barrier was found along this path. DFT followed it downhill to the reacted state. It starts 0.28 eV below the reactants apart, with the gas's nearest atom 3.7 Å from one of the surface's. The product's fragments have taken electrons from the slab's valence band, which all but closes its gap. Semilocal DFT tends to spread such holes out, and so probably puts this product too low.", "values": [{"quantity": "barrier from the path's start to its end", "definition": "No saddle was found, in r²SCAN+rVV10. The other methods didn't test that.", "eV": {"r²SCAN+rVV10": 0.0}}, {"quantity": "reaction energy", "definition": "The energy of the path's end less that of the reactants apart. It's negative where the step releases energy. The product is the minimum in which this path ends, and may not be the lowest.", "eV": {"r²SCAN+rVV10": -3.97, "HSE06-D3(BJ)": -3.3, "rev-vdW-DF2": -3.44, "RPBE": -2.68}, "agreement": "The slab's 3 methods with dispersion agree on the sign, and span 0.67 eV, or 17% of r²SCAN+rVV10's value. RPBE, without dispersion, has the same sign as r²SCAN+rVV10.", "zero_point_term_to_add_eV": {"r²SCAN+rVV10": 0.03}}], "notes": ["A separate search over sites and conformers found no product of this equation alone that lies more than 0.05 eV below this path's.", "HSE06-D3(BJ)'s values, and any that build on them, are less sure for the path's end, where r²SCAN+rVV10's gap is under 0.3 eV, since exact exchange on so few k-points can open a false gap."], "states": {"about": "All of these are r²SCAN+rVV10's, unless a key names another method. An atom's number is its place in the cell, and a bonded neighbour is any atom within about 1.3 times the sum of the covalent radii, which at a saddle can be a mere contact. Energies count from the surface before the step, with any arriving gas far away. An atom's moment is that within its Voronoi cell. A slab's gap and edges are those of the whole thin slab at its k-points, surface states and underside included, so they aren't the material's own. Where a molecule has no bound empty level, its LUMO is a state of its box. The dipole is the whole cell's, and is positive where its positive end is on top. Bader's charges are from VASP's smooth valence density, in basins that critic2 found, and in tests lay up to 0.23 e from those of our DFT code (about 6% of Si's, and 10% of H's). ", "in_order": [{"state": "the surface before the step", "is": "a minimum", "bonded_neighbours_Å": {"Cu77": "O69 1.91, Cu86 2.38, Cu58 2.46, Cu84 2.51, Cu89 2.66, Cu64 2.76", "O94": "Cu86 1.80, Cu82 1.80, Cu89 1.80"}, "bader_charges_e": {"Cu77": 0.31, "O94": -1.04}, "gap_eV": {"r²SCAN+rVV10": 0.88, "HSE06-D3(BJ)": 2.05}, "band_edges_from_the_vacuum_eV": {"r²SCAN+rVV10": {"highest_filled": -5.2, "lowest_empty": -4.31}, "HSE06-D3(BJ)": {"highest_filled": -5.84, "lowest_empty": -3.79}}, "dipole_e_Å": 0.02}, {"state": "the arriving gas", "is": "a molecule of Br₂", "lengths_Å": {"Br97–Br98": 2.29}, "bonded_neighbours_Å": {"Br97": "Br98 2.29", "Br98": "Br97 2.29"}, "bader_charges_e": {"Br97": 0.0, "Br98": 0.0}, "homo_lumo_gap_eV": {"r²SCAN+rVV10": 2.64, "HSE06-D3(BJ)": 3.7}}, {"state": "the path's start", "is": "no minimum, but the point from which DFT's free relaxation began, as the potential's search placed it", "energy_eV": -0.28, "lengths_Å": {"Br97–Br98": 2.3, "Cu77–Br97": 3.74, "O94–Br98": 3.99}}, {"state": "the path's end", "is": "a minimum", "energy_eV": -3.97, "lengths_Å": {"Br97–Br98": 5.96, "Cu77–Br97": 2.22, "O94–Br98": 6.24}, "bonded_neighbours_Å": {"Cu77": "O69 1.86, Br97 2.22, Cu86 2.68, Cu85 2.79", "O94": "Cu82 1.78, Cu89 1.80, Cu86 1.81", "Br97": "Cu77 2.22", "Br98": "Cu80 2.22"}, "bader_charges_e": {"Cu77": 0.47, "O94": -1.05, "Br97": -0.46, "Br98": -0.47, "sum over the atoms from the gas": -0.93}, "moments_muB": {"cell": 0.0, "Cu87": 0.13, "Cu86": -0.13}, "gap_eV": {"r²SCAN+rVV10": 0.15, "HSE06-D3(BJ)": 0.67}, "dipole_e_Å": -0.57, "other_bonds_since_the_reactants": "Cu77–Cu85, Cu78–Cu90, Cu80–Cu84, Cu80–Cu88 and Cu80–Br98 formed, and Cu61–Cu80, Cu77–Cu84, Cu78–Cu92, Cu80–Cu81 and Cu80–Cu90 parted"}]}, "structures": {"about": "Positions in Å of the reacting groups and the atoms that hold them, with the vacuum along +z. The minima and saddles are r²SCAN+rVV10's. The slab is periodic in its plane, so two bonded atoms may be printed a cell apart.", "the path's start": "Cu58 7.21 9.88 11.33; O69 5.72 10.67 12.16; Cu77 6.20 9.51 13.59; Cu80 2.41 4.21 13.43; Cu82 10.46 7.56 13.93; Cu84 4.47 7.65 13.93; Cu85 4.10 12.76 13.91; Cu86 7.51 7.55 14.00; Cu89 8.73 9.98 13.94; O94 9.00 8.34 14.63; Br97 6.46 8.95 17.28; Br98 8.40 9.43 18.42", "the path's end": "Cu58 7.25 9.83 11.44; O69 5.72 10.68 12.05; Cu77 5.84 10.32 13.87; Cu80 2.86 5.14 13.87; Cu82 10.23 7.66 13.77; Cu84 4.09 7.69 14.05; Cu85 4.09 12.49 14.08; Cu86 7.28 8.07 13.82; Cu89 8.84 10.47 13.76; O94 8.91 8.75 14.26; Br97 5.75 9.56 15.95; Br98 8.77 14.75 15.96"}, "notes_on_the_results": {"doubts": ["This is the stoichiometric face, whose singly bonded Cu have sunk sideways, 1.6 Å from their sites, and move easily. A face without them may be more stable, and wasn't tried."]}, "run_times": ["search for the step's paths with the learned potential PET-MAD and D3(BJ) (98 atoms): 1,555 s on 16 vCPUs (AMD EPYC).", "starts for a second search with the learned potential PET-MAD and D3(BJ) (98 atoms): 201 s on 8 vCPUs (Intel Xeon).", "searches for saddles and their ends with a learned potential, and not DFT (98 atoms): 48 s on one shared H100.", "r²SCAN+rVV10 relaxation in VASP, with the learned potential PET-MAD choosing the steps, 9 runs (96 to 98 atoms): 1,013 to 7,287 s each on 32 vCPUs (AMD EPYC, Intel Xeon).", "r²SCAN+rVV10 single point in VASP, after a rough start in RPBE, 13 runs (96 to 98 atoms): 2,072 to 8,085 s each on 32 vCPUs (AMD EPYC, Intel Xeon).", "r²SCAN+rVV10 relaxation of a molecule in VASP, with the learned potential PET-MAD choosing the steps (2 atoms): 223 s on 8 vCPUs (AMD EPYC).", "r²SCAN+rVV10 single point of a molecule in VASP, after a rough start in RPBE (2 atoms): 199 s on 8 vCPUs (AMD EPYC).", "r²SCAN+rVV10 search for saddles and their ends in VASP, with the learned potential PET-MAD choosing the steps, 2 runs (98 atoms): 5,390 to 20,456 s each on 32 vCPUs (AMD EPYC).", "rev-vdW-DF2 single point of a molecule in VASP, after a rough start in RPBE (2 atoms): 129 s on 8 vCPUs (Intel Xeon).", "RPBE single point of a molecule in VASP, after a rough start in RPBE (2 atoms): 41 s on 8 vCPUs (AMD EPYC).", "HSE06-D3(BJ) single point of a molecule in VASP, after a rough start in RPBE (2 atoms): 54 s on 8 vCPUs (Intel Xeon).", "rev-vdW-DF2 single point in VASP, after a rough start in RPBE (96 atoms): 1,150 s on 16 vCPUs (Intel Xeon).", "RPBE single point in VASP, after a rough start in RPBE (96 atoms): 627 s on 16 vCPUs (Intel Xeon).", "HSE06-D3(BJ) single point in VASP, after a rough start in RPBE, 2 runs (96 to 98 atoms): 4,339 to 15,161 s each on 32 vCPUs (AMD EPYC).", "rev-vdW-DF2 single point in VASP, after a rough start in RPBE (98 atoms): 3,015 s on 32 vCPUs (Intel Xeon).", "RPBE single point in VASP, after a rough start in RPBE (98 atoms): 1,390 s on 32 vCPUs (AMD EPYC).", "r²SCAN+rVV10 force constants by finite differences in VASP, 2 runs (96 to 98 atoms): 3,886 to 17,456 s each on 32 vCPUs (AMD EPYC, Intel Xeon).", "r²SCAN+rVV10 force constants by finite differences in VASP (2 atoms): 281 s on 8 vCPUs (AMD EPYC)."]}